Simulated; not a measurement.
{"formula": "BaPd2SnSe4", "space_group": "I-42m", "property": "optical response and colour of a metal", "method": {"name": "r²SCAN+rVV10", "program": "dft", "known_error": "In our tests on 21 metals, its reflectance near 633 nm missed the measured one by 4 percentage points in the median, but by 19 to 28 in copper, TiN and AuAl₂, and in an earlier test by 38 in VN."}, "notes": ["The spectrum is that of independent particles, without local fields or spin–orbit coupling. The free electrons' damping isn't calculated, but taken as 0.1 eV. The transitions between bands are smeared by 0.1 eV, and their lifetimes, which would smooth peaks and dips, are left out.", "A reflectance is a flat surface's at normal incidence, and the colour is that of its mirror reflection in daylight. They and ε are means over polarisations. The film is free-standing and has that mean ε, and the sunlight is AM1.5G. The sphere is far smaller than the wavelength, and a value for a range is a mean over photon energy.", "The lowest plasmon is taken as the first energy at which ε₁ rises through zero with an ε₂ under 2, or under 5 if that zero is sharp. The strongest peak of energy loss can lie far higher. Over 8 eV ε₁ often grazes zero, so the plasmon can be many eV wide, and another zero could have counted. Its energy hasn't been tested against measurement."], "values": {"unscreened_plasma_energy_of_free_electrons_eV": 1.8, "least_unscreened_plasma_energy_over_polarisations_eV": 1.18, "polarisation_of_plasmon_and_onset": "across c", "lowest_plasmon_eV": 13.96, "interband_onset_eV": null, "reflectance_percent": {"450 nm": 27, "550 nm": 34, "633 nm": 31, "650 nm": 31}, "permittivity_at_633_nm": {"ε1": 4.3, "ε2": 7.1}, "interband_ε2": {"0.5 eV": 30, "0.75 eV": 18, "1 eV": 11, "1.25 eV": 11, "1.5 eV": 11, "2 eV": 7.0, "3 eV": 5.6, "5 eV": 7.6}, "colour_CIELAB": {"L*": 63, "a*": -2, "b*": 7, "C*": 7}, "sunlight_absorbed_by_an_opaque_piece_percent": 65, "daylight_through_a_10_nm_film_percent": 50, "width_of_hyperbolic_range_eV": 0.0, "absorption_of_a_small_sphere_in_water_um2_per_um3": {"400 to 700 nm": 16, "700 to 1350 nm": 8.1}, "mean_interband_ε2_from_800_to_2500_nm": 15}, "structure": {"cell": {"a": 6.985, "c": 8.361}, "sites": [["Ba", "2a", 0, 0, 0], ["Pd", "4d", 0, 0.5, 0.25], ["Sn", "2b", 0, 0, 0.5], ["Se", "8i", 0.2075, 0.2075, 0.3093]], "relaxed_in": "r²SCAN+rVV10", "starting_structure": "a calculated one from the Alexandria database"}, "ground_state": {"method": "r²SCAN+rVV10", "program": "dft", "energy_above_hull_meV_per_atom": 113, "magnetic_order": "none"}, "notes_on_the_results": {"notes": ["The free electrons' plasma energy is 1.80 eV (2.0 across c and 1.2 along c). The plasmon is given for light polarised across c, where the crystal conducts best. That polarisation's ε₁ first rises through zero at 0.27 eV, but with an ε₂ of 69 that is too damped to count as a plasmon. The lowest zero that is sharp, or has little loss, is the plasmon at 13.96 eV.", "Up to 8 eV, the mean ε₂ of the transitions between bands has local peaks of 7.7 at 4.8 eV and 7.7 at 6.2 eV. For light polarised across c, the ε₂ of the transitions between bands is already over 1 at 0.3 eV, the lowest energy that is looked at, so no onset is given. A clear window, in which it stays under 1 just above the plasmon, is looked for only where the plasmon lies under 5 eV.", "At 633 nm, by axis, ε is 3.1 + 9.1i across c and 6.5 + 3.1i along c. Depending on the polarisation, it reflects 36% across c and 22% along c, a contrast of 13 points by the unrounded values.", "Between 0.5 and 5 eV, a small sphere of it in water absorbs with its most prominent peak at 2.42 eV, where its cross-section for each volume is 20 μm² per μm³ and ε is 1.7 + 6.7i for the polarisation that absorbs most. By 5 eV that cross-section has risen further, to 43. The sphere's plasmon needs ε₁ near −3.5 and a small ε₂.", "From 0.35 eV to 1.05 eV, ε₁ is negative for one polarisation and positive for another, and that is the widest of several such stretches. But to count as hyperbolic it has to be larger in size than ε₂ in both, and no such range is 0.05 eV wide. Within that stretch it comes nearest at 0.72 eV, where ε is −3.7 + 27i across c and 3.4 + 7.1i along c."]}, "run_times": {"this_property": ["r²SCAN+rVV10 single point with independent-particle optics (8 atoms, 7×7×7 k-mesh, 135 bands, k·p interpolation between the k-points): 2.5 min on 4 vCPUs (Intel Xeon)."]}}